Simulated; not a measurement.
{"formula": "V6RhAu", "space_group": "Pm-3", "property": "electric field gradients and quadrupole couplings", "method": {"name": "r²SCAN", "program": "dft", "known_error": "In our tests on 74 crystals, none a known magnet or with a U, 83 quadrupole couplings lay typically 10% from the measured ones, but small ones can be far off, and in four salts with nearly degenerate d orbitals Fe's Mössbauer splittings were mostly 1.6 to 3 times too large."}, "notes": ["The gradients are for atoms at rest. Vzz is the tensor's principal value of largest size. A coupling is the size of eQVzz/h, for the isotope's tabulated quadrupole moment Q (Stone, IAEA, INDC(NDS)-0833, 2021).", "Spin–orbit coupling is left out, which can move the gradients at and beside Au. In our tests it moved some heavy elements' by next to nothing, and Bi's in Bi₂Se₃ by over half.", "The remaining notes are on the crystal's structure and ground state.", "r²SCAN can give a metal moments that are too large, or that the real one lacks, and can choose the wrong order."], "caution": "Some of these results are doubtful; see the notes after them.", "structure": {"cell": {"a": 4.805}, "sites": [["V", "6f", 0.2443, 0, 0.5], ["Rh", "1a", 0, 0, 0], ["Au", "1b", 0.5, 0.5, 0.5]], "relaxed_in": "r²SCAN", "starting_structure": "a calculated one, made by putting other elements into a structure from the Materials Project or the Crystallography Open Database and relaxing it with the learned potential PET-OMat"}, "values": {"sites": {"V": {"Vzz_1e21_V_per_m2": -1.56, "asymmetry": 0.04, "Vzz_axis": "along ⟨100⟩", "isotope": "51V", "quadrupole_coupling_size_MHz": 1.96, "highest_NQR_line_MHz": 0.42}, "Rh": {"Vzz_1e21_V_per_m2": 0.69, "asymmetry": 0.43}, "Au": {"Vzz_1e21_V_per_m2": null}}}, "ground_state": {"method": "r²SCAN", "program": "dft", "energy_above_hull_meV_per_atom": 24, "magnetic_order": "antiferromagnetic"}, "notes_on_the_results": {"notes": ["In 10²¹ V/m², Vzz comes out as −0.61 (asymmetry 0.76) at Au. That isn't given as a value, since this run lacks the harder PAW data that we use for that element.", "Among the atoms of V, Vzz lies along 3 different directions.", "By Löwdin's projections, V's d orbitals hold 3.99 electrons, and dxy + dx²−y² − (dxz + dyz)/2 − dz² is +0.17, with z along the axis of Vzz. These counts move charge from anions to cations, so they compare only between sites with like neighbours, and to about 0.03 electron. A positive imbalance makes Vzz more positive, but uneven p orbitals, which aren't counted, often outweigh it.", "At Rh, a coarser mesh of k-points may change the gradient by up to a quarter, or by 0.04 × 10²¹ V/m² where it is small.", "The gradients are those of the magnetic state, whose order, uneven filling of the orbitals or slight distortion can give a site a gradient or an asymmetry that the structure's symmetry forbids. Where it makes a site's atoms differ, the largest is given. Vzz runs from −1.56 to −1.51 at V. An NQR line leaves out the hyperfine field of that order, which would split it."]}, "run_times": {"this_property": ["r²SCAN single point with electric field gradients, 2 runs (8 atoms, spin-polarised): 4.1 min (1,694 k-points) and 9.3 min (3,456 k-points) on 16 vCPUs (AMD EPYC).", "r²SCAN single point (8 atoms, 768 k-points, spin-polarised): 2.1 min on 16 vCPUs (AMD EPYC).", "Together these used 4.1 vCPU-hours."]}}